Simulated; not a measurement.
{"material": "amorphous SiO₂/largely crystalline HfO₂ with an oxide layer of Ta, at 10.9×10¹⁴ cations/cm²", "family": "thinner and thicker dipole layers between amorphous silica and largely crystalline hafnia", "design": {"dopant": "Ta", "codopant": null, "share": 50, "cations": 12}, "added_cations_1e14_per_cm2": {"Ta": 10.88}, "method": "Learned potentials made this structure. NEP89 quenched the two films, and PET-MAD relaxed them, and then, with every mass set to 25 u, melted the middle of the stack at 5000 K, held it at 3200 K for 4.5 ps, cooled it to 1400 K in 9 ps and then to 100 K, and relaxed it. r²SCAN at 500 eV (PAW, Γ point, dipole correction) then relaxed it for up to 12 steps, towards 0.12 eV/Å. Atoms tagged 0 stayed where the potentials put them, and those tagged 2 moved as one body. The undoped stacks' and crystalline oxides' values were calculated beforehand in the DFT code, with the same PAW files. A threshold shift is the vacuum step of a blank, which is the same stack with a layer of HfO₂, less this stack's. The blank's layer has as many cations as this one. What HSE06 adds to the blank is taken from a blank with eight. No cell was tested for whether bonds still join the silica to the hafnia.", "check_against_measurements": "At this dose the method failed its check. With La, Al and Y, mean shifts from the blank were 0.37 V off, where predicting no shift gives 0.29, though the three came out in the measured order. From the stack with no layer, which wasn't the check's zero, they were 0.20 V off. The measured values were interpolated or scaled from other doses, and the other elements and quantities are unchecked at this one. Measured with Ta alone, in other stacks: about +0.1 V from a cap of unknown dose (Sato et al., VLSI Symposium 2008).", "limits": "There is no silicon channel, gate metal or fixed charge, and the layer was put at the interface by hand. The potentials have no explicit long-range electrostatics. PET-MAD's energies favour large dipoles more than r²SCAN's do, so it probably exaggerates differences between layers. The slab's free faces can set its gap. The melt's height is fixed by an assumed volume for each oxide, which the added thickness mostly repeats.", "note": "This is one small glass. Its step scatters from glass to glass by 0.6 to 1.2 V, depending on the layer, so only the mean of many is a prediction. A state's shares are as the DFT code divides it among the atoms, and another division would give other shares.", "zero_of_the_shifts": "The blank only adds HfO₂ to HfO₂, which should shift nothing, yet its vacuum step lies 0.41 ± 0.05 V from that of the stack with no layer, for an unknown cause. So the zero of these shifts is unsure by about that much, and those from the blank were mostly more negative than the measured ones. This layer's mean shift is negative from the blank and positive from the stack with no layer, so the calculation doesn't show which way it moves a threshold.", "threshold_shift_of_all_cells_V": {"mean": -0.365, "standard_error": 0.061, "cells": 128, "mean_from_the_stack_with_no_layer": 0.045}, "r2SCAN": {"vacuum_step_hafnia_less_silica_eV": -1.023, "slab_gap_eV": 3.294, "highest_filled_state_shares": {"Si": 0.0, "O": 0.95, "Hf": 0.05, "Ta": 0.0}, "lowest_empty_state_shares": {"Si": 0.0, "O": 0.34, "Hf": 0.02, "Ta": 0.64}, "threshold_shift_V": -0.501, "largest_force_left_eV_per_angstrom": 0.1, "dopants": {"Ta": {"effective_coordination_number": 4.98, "oxygen_bond_angstrom": 1.934, "share_of_its_oxygens_on_Si": 0.12, "share_of_its_oxygens_on_Hf": 0.55}}, "Si_O_Si_bridges": 45, "oxygens_on_one_Si": 6, "O_O_bonds": 0}, "structure_from_the_learned_potentials": {"cell_angstrom": [10.5, 10.5, 31.0], "elements": "Si O O O O O O O O O Si Si O Si O O O O O Si O O Si Si Si O O Si O O O O O Si Si Si Si O O O Si O Si O O Si O Si O O O O O O O Si Si O O Si O Si Si O O Si O O O O O Si Hf Hf O Hf Hf O O O Hf O Hf O O O O O O O O O O O Hf Hf O O O O O O O O O O O Hf O O O Hf O Hf Hf O Hf O O Hf O Hf Hf O O Hf O O Hf O O Hf Hf O Hf O O O Hf O Hf O O Hf Ta Ta O Ta O O O O Ta O O O O O O Ta O O Ta O O O Ta O Ta O O O O O Ta O Ta O O O O Ta Ta O O O", "tags": "010010000000111110100001100110100011110101010110101010110010011000011110111212122212222222211122112221121221121212111212122211122111212111121221111111111111111111111111111111111111111111", "positions_angstrom": [[1.001, 0.464, 6.067], [1.776, 2.724, 11.322], [0.733, 9.462, 5.441], [10.414, 1.648, 5.726], [2.737, 7.889, 10.305], [9.079, 9.995, 8.405], [3.467, 5.588, 7.28], [7.79, 6.24, 5.079], [2.524, 7.428, 5.454], [0.857, 7.606, 7.392], [3.625, 1.691, 6.531], [9.263, 5.832, 5.662], [0.141, 1.093, 12.52], [3.735, 9.025, 10.99], [2.448, 8.636, 15.66], [6.994, 3.681, 11.692], [6.975, 6.921, 11.991], [1.061, 4.887, 7.629], [0.566, 9.387, 9.928], [0.24, 6.236, 8.022], [2.949, 3.075, 7.018], [9.174, 3.035, 7.759], [0.988, 7.881, 5.79], [8.445, 4.32, 11.217], [2.443, 4.201, 11.099], [4.939, 6.402, 5.131], [7.831, 2.153, 5.701], [0.28, 2.115, 11.23], [10.496, 6.438, 9.59], [4.55, 7.909, 7.212], [5.216, 2.006, 10.031], [6.599, 3.22, 7.759], [0.977, 0.293, 7.673], [2.572, 4.368, 7.892], [6.588, 2.254, 10.919], [0.023, 0.02, 8.942], [0.061, 6.229, 11.193], [7.363, 9.003, 10.265], [10.41, 6.859, 5.07], [5.042, 8.414, 11.701], [3.802, 6.824, 6.246], [7.779, 2.178, 9.817], [9.294, 2.764, 6.135], [8.186, 4.688, 9.632], [5.089, 1.95, 5.863], [6.352, 7.852, 10.856], [2.849, 4.253, 9.508], [7.906, 3.385, 8.736], [0.017, 1.365, 9.842], [3.947, 0.714, 7.764], [3.597, 4.576, 12.189], [9.305, 6.053, 7.286], [2.462, 9.603, 11.894], [6.349, 5.993, 7.241], [1.264, 5.223, 11.469], [4.021, 4.929, 13.751], [7.565, 9.588, 8.735], [6.233, 4.165, 5.304], [0.446, 7.661, 11.853], [6.339, 5.727, 5.635], [6.504, 0.295, 8.509], [5.0, 0.695, 9.025], [1.437, 8.629, 11.021], [2.498, 0.951, 5.62], [7.126, 8.416, 7.716], [6.422, 2.822, 6.172], [9.533, 4.225, 5.41], [9.179, 5.644, 11.808], [5.736, 7.117, 9.539], [2.975, 4.916, 17.32], [4.329, 10.062, 9.936], [5.906, 7.376, 7.946], [0.202, 6.737, 19.359], [7.045, 5.635, 20.607], [6.874, 8.487, 17.345], [8.74, 7.032, 25.502], [7.344, 0.462, 20.68], [1.736, 8.287, 23.917], [3.525, 9.441, 22.335], [1.739, 0.312, 24.112], [3.488, 9.699, 24.401], [5.238, 8.287, 23.919], [4.923, 8.039, 21.778], [10.492, 5.883, 25.925], [3.488, 3.076, 25.872], [8.739, 5.56, 24.116], [10.489, 8.322, 25.874], [5.237, 3.036, 23.916], [6.985, 3.075, 25.872], [6.988, 8.325, 25.877], [3.49, 0.636, 25.926], [4.487, 10.199, 17.498], [5.512, 4.415, 20.228], [3.004, 2.208, 18.394], [3.489, 4.447, 24.401], [10.489, 9.697, 24.404], [1.301, 7.467, 17.563], [3.309, 6.932, 21.754], [10.489, 3.074, 25.87], [6.988, 0.635, 25.93], [1.739, 3.037, 23.916], [6.954, 9.555, 22.139], [8.463, 4.039, 19.961], [3.489, 5.885, 25.928], [4.391, 1.495, 20.597], [8.738, 8.287, 23.919], [5.241, 0.311, 24.112], [1.819, 4.991, 21.655], [1.944, 5.578, 19.642], [5.238, 5.561, 24.112], [6.304, 10.196, 19.098], [6.988, 9.698, 24.406], [4.741, 0.038, 13.588], [1.74, 7.032, 25.499], [5.2, 3.114, 21.643], [5.767, 7.282, 19.81], [8.785, 3.104, 21.818], [8.738, 0.311, 24.116], [4.016, 9.198, 19.837], [5.239, 1.782, 25.499], [8.855, 6.738, 20.408], [8.738, 1.783, 25.501], [5.238, 7.032, 25.502], [6.987, 5.886, 25.926], [3.58, 4.217, 22.3], [4.156, 9.826, 15.392], [6.919, 1.956, 21.922], [10.489, 0.635, 25.926], [1.74, 1.784, 25.499], [6.827, 7.028, 22.048], [10.445, 4.221, 22.265], [1.742, 8.48, 21.765], [6.987, 4.448, 24.401], [0.112, 4.545, 18.278], [10.49, 4.448, 24.4], [4.169, 7.416, 17.309], [7.13, 4.392, 22.249], [7.076, 1.999, 19.13], [8.623, 8.222, 21.802], [1.741, 5.562, 24.109], [3.471, 2.657, 16.276], [3.485, 8.326, 25.871], [8.738, 3.036, 23.917], [10.465, 10.469, 19.552], [8.619, 7.946, 16.697], [6.487, 7.186, 13.888], [10.21, 3.272, 14.564], [10.016, 1.447, 14.248], [5.149, 8.101, 14.736], [1.391, 3.115, 16.644], [9.617, 3.208, 11.466], [1.684, 3.285, 20.461], [0.885, 9.352, 16.62], [3.917, 3.58, 14.611], [3.054, 0.96, 15.533], [0.798, 8.558, 19.891], [10.028, 8.422, 15.529], [5.329, 2.379, 17.042], [6.72, 1.084, 11.997], [8.705, 2.793, 18.405], [8.664, 3.903, 16.858], [7.767, 6.927, 15.249], [3.243, 0.506, 19.479], [3.159, 6.039, 14.636], [0.779, 5.795, 15.719], [6.197, 0.149, 15.64], [6.588, 0.186, 13.671], [1.66, 10.338, 18.08], [5.273, 8.474, 18.415], [8.142, 1.35, 17.06], [9.205, 6.67, 17.812], [0.697, 6.706, 21.541], [9.735, 9.411, 17.785], [1.779, 0.318, 20.586], [6.368, 0.919, 17.478], [9.234, 1.396, 20.827], [10.471, 4.26, 16.22], [8.226, 1.204, 14.24], [10.423, 9.291, 22.315], [7.293, 9.035, 13.444], [0.369, 0.406, 15.5], [1.842, 3.815, 18.716], [2.626, 6.569, 16.4], [8.746, 9.52, 20.243], [5.523, 5.544, 13.765], [10.306, 1.863, 18.577]]}, "structure_after_r2SCAN": {"cell_angstrom": [10.5, 10.5, 31.0], "elements": "Si O O O O O O O O O Si Si O Si O O O O O Si O O Si Si Si O O Si O O O O O Si Si Si Si O O O Si O Si O O Si O Si O O O O O O O Si Si O O Si O Si Si O O Si O O O O O Si Hf Hf O Hf Hf O O O Hf O Hf O O O O O O O O O O O Hf Hf O O O O O O O O O O O Hf O O O Hf O Hf Hf O Hf O O Hf O Hf Hf O O Hf O O Hf O O Hf Hf O Hf O O O Hf O Hf O O Hf Ta Ta O Ta O O O O Ta O O O O O O Ta O O Ta O O O Ta O Ta O O O O O Ta O Ta O O O O Ta Ta O O O", "tags": "010010000000111110100001100110100011110101010110101010110010011000011110111212122212222222211122112221121221121212111212122211122111212111121221111111111111111111111111111111111111111111", "positions_angstrom": [[1.001, 0.464, 6.067], [1.737, 2.657, 11.279], [0.733, 9.462, 5.441], [10.414, 1.648, 5.726], [2.746, 7.888, 10.252], [9.079, 9.995, 8.405], [3.467, 5.588, 7.28], [7.79, 6.24, 5.079], [2.524, 7.428, 5.454], [0.857, 7.606, 7.392], [3.625, 1.691, 6.531], [9.263, 5.832, 5.662], [0.109, 0.947, 12.405], [3.754, 8.991, 10.979], [2.362, 8.376, 15.563], [6.999, 3.655, 11.696], [6.959, 6.76, 11.89], [1.061, 4.887, 7.629], [0.574, 9.398, 9.935], [0.24, 6.236, 8.022], [2.949, 3.075, 7.018], [9.174, 3.035, 7.759], [0.988, 7.881, 5.79], [8.45, 4.297, 11.228], [2.425, 4.116, 11.063], [4.939, 6.402, 5.131], [7.831, 2.153, 5.701], [0.239, 2.061, 11.202], [10.502, 6.424, 9.594], [4.55, 7.909, 7.212], [5.202, 2.015, 10.017], [6.599, 3.22, 7.759], [0.977, 0.293, 7.673], [2.572, 4.368, 7.892], [6.577, 2.242, 10.912], [0.021, 0.014, 8.936], [0.089, 6.196, 11.196], [7.352, 8.96, 10.252], [10.41, 6.859, 5.07], [5.042, 8.312, 11.665], [3.802, 6.824, 6.246], [7.767, 2.172, 9.807], [9.294, 2.764, 6.135], [8.194, 4.677, 9.644], [5.089, 1.95, 5.863], [6.358, 7.78, 10.818], [2.851, 4.204, 9.489], [7.906, 3.385, 8.736], [-0.032, 1.38, 9.783], [3.947, 0.714, 7.764], [3.607, 4.391, 12.133], [9.305, 6.053, 7.286], [2.483, 9.551, 11.894], [6.349, 5.993, 7.241], [1.297, 5.188, 11.452], [4.005, 4.72, 13.691], [7.565, 9.588, 8.735], [6.233, 4.165, 5.304], [0.479, 7.632, 11.84], [6.339, 5.727, 5.635], [6.504, 0.295, 8.509], [4.998, 0.694, 9.029], [1.453, 8.606, 10.998], [2.498, 0.951, 5.62], [7.126, 8.416, 7.716], [6.422, 2.822, 6.172], [9.533, 4.225, 5.41], [9.219, 5.601, 11.829], [5.715, 7.071, 9.512], [2.918, 4.63, 17.186], [4.363, 10.05, 9.956], [5.906, 7.376, 7.946], [0.071, 6.391, 19.245], [6.89, 5.26, 20.472], [6.753, 8.258, 17.268], [8.571, 6.638, 25.382], [7.159, 0.095, 20.598], [1.567, 7.892, 23.798], [3.376, 9.058, 22.192], [1.57, -0.083, 23.993], [3.32, 9.304, 24.282], [5.069, 7.892, 23.8], [4.769, 7.638, 21.693], [10.323, 5.488, 25.806], [3.319, 2.681, 25.753], [8.57, 5.165, 23.996], [10.32, 7.928, 25.755], [5.068, 2.641, 23.797], [6.816, 2.68, 25.752], [6.819, 7.93, 25.758], [3.321, 0.241, 25.806], [4.395, 9.86, 17.297], [5.342, 4.063, 20.11], [2.886, 1.92, 18.293], [3.32, 4.053, 24.282], [10.32, 9.302, 24.284], [1.208, 7.181, 17.451], [3.149, 6.551, 21.671], [10.32, 2.679, 25.751], [6.819, 0.24, 25.811], [1.57, 2.642, 23.797], [6.784, 9.165, 22.031], [8.296, 3.668, 19.835], [3.32, 5.49, 25.809], [4.218, 1.161, 20.514], [8.569, 7.892, 23.8], [5.072, -0.084, 23.992], [1.663, 4.626, 21.557], [1.88, 5.289, 19.556], [5.069, 5.167, 23.993], [6.06, 9.866, 19.055], [6.819, 9.303, 24.286], [4.681, -0.142, 13.419], [1.571, 6.637, 25.38], [5.042, 2.759, 21.536], [5.604, 6.956, 19.712], [8.62, 2.745, 21.703], [8.569, -0.084, 23.997], [3.757, 8.87, 19.626], [5.07, 1.388, 25.38], [8.704, 6.38, 20.273], [8.57, 1.388, 25.382], [5.069, 6.638, 25.382], [6.818, 5.491, 25.806], [3.419, 3.842, 22.182], [4.044, 9.624, 15.198], [6.756, 1.592, 21.817], [10.32, 0.24, 25.807], [1.571, 1.389, 25.38], [6.677, 6.636, 21.933], [10.274, 3.857, 22.145], [1.582, 8.101, 21.658], [6.818, 4.053, 24.282], [0.033, 4.327, 18.19], [10.321, 4.053, 24.281], [4.08, 7.058, 17.189], [6.972, 4.026, 22.121], [6.882, 1.632, 19.038], [8.46, 7.844, 21.675], [1.572, 5.167, 23.99], [3.383, 2.441, 16.198], [3.316, 7.931, 25.752], [8.569, 2.642, 23.798], [10.294, 10.132, 19.493], [8.504, 7.708, 16.634], [6.421, 7.007, 13.785], [10.167, 2.99, 14.526], [9.991, 1.179, 14.16], [5.053, 7.896, 14.608], [1.276, 2.858, 16.605], [9.602, 3.165, 11.483], [1.526, 2.968, 20.332], [0.79, 9.054, 16.521], [3.92, 3.376, 14.561], [2.974, 0.769, 15.396], [0.651, 8.222, 19.782], [9.922, 8.158, 15.449], [5.203, 2.069, 16.981], [6.691, 1.044, 11.957], [8.521, 2.393, 18.292], [8.549, 3.56, 16.785], [7.673, 6.716, 15.148], [3.033, 0.204, 19.388], [3.079, 5.816, 14.506], [0.699, 5.507, 15.611], [6.066, -0.07, 15.496], [6.528, 0.025, 13.572], [1.534, 10.056, 17.999], [5.108, 8.15, 18.32], [7.98, 0.95, 16.998], [9.074, 6.368, 17.68], [0.527, 6.341, 21.401], [9.626, 9.11, 17.703], [1.591, 0.04, 20.516], [6.171, 0.562, 17.408], [9.056, 1.032, 20.723], [10.348, 4.006, 16.166], [8.206, 0.949, 14.19], [10.258, 8.924, 22.185], [7.216, 8.868, 13.332], [0.338, 0.111, 15.398], [1.758, 3.561, 18.61], [2.524, 6.293, 16.276], [8.558, 9.156, 20.128], [5.498, 5.346, 13.694], [10.136, 1.518, 18.49]]}, "run_times": ["melt and quench of 2 cells with the learned potential PET-MAD, 64 runs (186 atoms): 2,757 to 5,511 s each on 4 vCPUs (AMD EPYC, Intel Xeon).", "r²SCAN relaxation, 128 runs (186 atoms): 140 to 1,916 s each on 16 vCPUs (AMD EPYC, Intel Xeon).", "HSE06 single point, 4 runs (186 atoms): 699 to 1,373 s each on 16 vCPUs (AMD EPYC, Intel Xeon)."]}